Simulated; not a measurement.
{"formula": "NaGeNbO5", "space_group": "P2_1/c", "property": "relaxed structure and formation energy", "method": {"name": "r²SCAN", "program": "dft", "known_error": "On oxides and halides in our tests, it missed measured formation enthalpies by 0.07 eV per atom and volumes by 1% on average. Its competing phases and elements may have used any of our builds. Put on one zero, their energies agreed within 0.13 meV per atom in nine of ten, but about one magnetic run in fifty ended in another state."}, "notes": ["A learned potential took the relaxation's first steps, and DFT finished it. No distortion of lower symmetry was looked for, except any that an order of spins or orbitals brings, so the crystal may be unstable against one.", "The hull is built from a list of measured and predicted phases of these elements, in the same method. Most of those were relaxed by a learned potential and then loosely by DFT, which in a few left the potential's cell as it was.", "In our tests the cohesive energies of 22 transition metals missed by 0.4 eV per atom on average, and a compound carries its elements' errors in proportion.", "A label such as O1 counts that element's sites, in the structure's order.", "The formation energy is relative to bcc Na, diamond Ge, bcc Nb and O₂ molecules.", "Our list of phases has no other structure of this formula, so none was compared.", "In a wide-gap oxide of Ti, V, Nb, Ta, Mo or W, the gap in r²SCAN is typically 0 to 15% below the measured edge of absorption, by our tests."], "structure": {"cell": {"a": 6.793, "b": 8.91, "c": 7.529, "beta": 115.27}, "sites": [["Na", "4e", 0.2406, 0.0813, 0.2056], ["Ge", "4e", 0.2458, 0.0634, 0.7478], ["Nb", "4e", 0.2596, 0.7389, 0.9797], ["O", "4e", 0.0459, 0.1805, 0.5816], ["O", "4e", 0.1517, 0.5494, 0.3862], ["O", "4e", 0.2533, 0.6784, 0.7475], ["O", "4e", 0.3619, 0.5467, 0.125], ["O", "4e", 0.4367, 0.189, 0.9094]], "relaxed_in": "r²SCAN", "before_relaxation": {"source": "a measured one from the Crystallography Open Database", "space_group": "P2_1/c", "cell": {"a": 6.798, "b": 8.913, "c": 7.523, "beta": 115.42}, "sites": [["Na", "4e", 0.243, 0.082, 0.211], ["Ge", "4e", 0.2467, 0.0634, 0.747], ["Nb", "4e", 0.2585, 0.7393, 0.9771], ["O", "4e", 0.0458, 0.181, 0.5821], ["O", "4e", 0.1521, 0.55, 0.3844], ["O", "4e", 0.2542, 0.6787, 0.748], ["O", "4e", 0.3602, 0.5465, 0.122], ["O", "4e", 0.4382, 0.188, 0.9091]]}}, "values": {"formation_energy_eV_per_atom": -2.403, "energy_above_hull_meV_per_atom": 0, "cohesive_energy_eV_per_atom": 5.6, "band_gap_eV": 3.78, "gap_is_direct": true, "least_direct_gap_eV": 3.78, "density_g_per_cm3": 4.33, "volume_Å3_per_atom": 12.88, "magnetic_order": "none", "dimensions_of_bonding": 3, "is_polar": false, "nearest_neighbours_Å": {"Ge–O": 1.75, "Nb–O": 1.81, "Na–O": 2.33}, "neighbours": {"Na": "8 O (6 at 2.33 to 2.56 and 2 at 3.12 to 3.19 Å) and 1 Ge at 3.18 Å [2 more O at 3.60 to 3.71 Å]", "Ge": "4 O at 1.75 Å [GeO₄ tetrahedron, angles 104 to 114°]", "Nb": "6 O at 1.81 to 2.16 Å [NbO₆ octahedron, uneven bonds, angles 82 to 98°]", "O1": "1 Ge at 1.75 Å, 1 Nb at 1.99 Å (Ge–O–Nb 137°) and 1 Na at 2.46 Å", "O2": "1 Ge at 1.75 Å, 1 Nb at 2.04 Å (Ge–O–Nb 125°) and 2 Na at 2.47 and 2.50 Å", "O3": "2 Nb at 1.81 and 2.16 Å and 1 Na at 2.33 Å", "O4 and O5": "1 Ge at 1.75 Å, 1 Nb at 1.97 to 1.99 Å (Ge–O–Nb 130 to 146°) and 2 Na (1 at 2.46 to 2.56 and 1 at 3.12 to 3.19 Å)"}, "shortest_distances_of_other_pairs_Å": {"Ge–Nb": 3.36, "Na–Nb": 3.47, "Na–Na": 3.71, "Nb–Nb": 3.77, "Ge–Ge": 3.96}, "lowest_mixture_of_other_formulas": [{"formula": "NaNbO3", "space_group": "R3c", "share_of_atoms": 0.625, "formation_energy_eV_per_atom": -2.741, "structure_is_from": "the Materials Project"}, {"formula": "GeO2", "space_group": "P4_2/mnm", "share_of_atoms": 0.375, "formation_energy_eV_per_atom": -1.818, "structure_is_from": "the Materials Project"}], "energy_above_that_mixture_meV_per_atom": -8}, "measured": ["Measured at an unlisted temperature: a = 6.798 Å, b = 8.913 Å, c = 7.523 Å and β = 115.42° (Mill et al., Kristallografiya 35, 316, 1990; COD 1535351). The relaxed volume is 0.1% larger. In the measured cell, the relaxed fractional coordinates put every atom within 0.04 Å of its measured place.", "Measured: volume 12.87 Å³/atom (diffraction)."], "notes_on_the_results": {"notes": ["Through its 8 O, Na shares edges with 2 Na, 2 Ge and 4 Nb, and corners with 2 Na, 3 Ge and 1 Nb. Through its 4 O, Ge shares edges with 2 Na, and corners with 3 Na and 4 Nb. Through its 6 O, Nb shares edges with 4 Na, and corners with 1 Na, 4 Ge and 2 Nb (Nb–O–Nb 143°).", "The relaxed crystal is itself among the listed phases, one from the Materials Project, and the Materials Project or the COD lists a sample in its space group.", "No moments survive from a start with parallel spins.", "The band gap is direct, at Γ."]}, "run_times": {"relaxation_and_ground_state": ["The learned potential PET-MAD, first guess at the structure, which DFT may not use (32 atoms): 15 s on 4 vCPUs (AMD EPYC).", "r²SCAN single point, 2 runs (32 atoms): 13 s (24 k-points, spin-polarised) and 22 s (90 k-points) on 16 vCPUs (AMD EPYC).", "r²SCAN relaxation (32 atoms, 24 k-points, 6 steps): 14 s on 16 vCPUs (AMD EPYC).", "r²SCAN single point with band energies (32 atoms, 24 k-points, bands at 70 k-points): 19 s on 16 vCPUs (AMD EPYC).", "r²SCAN single point with band energies (32 atoms, 24 k-points, bands at 5 k-points): 19 s on 4 vCPUs (AMD EPYC).", "Together these used 20 vCPU-minutes."]}}